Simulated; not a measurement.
{"formula": "RuTe2", "space_group": "Pnnm", "property": "thermal expansion", "method": {"name": "the quasi-harmonic approximation to first order (Grüneisen's relation), by finite displacements in r²SCAN", "program": "The DFT code for the forces and stresses, with our own scripts for the phonons and their sums", "known_error": "In our test of r²SCAN on 31 insulators without moments, mostly simple and all bonded in three dimensions, the mean coefficient near 300 K was typically 9% from the measured one, and nine in ten were within 20%, while the seven whose axes were compared, all uniaxial, were typically 1 × 10⁻⁶/K off along an axis and 4 at worst, which a crystal that expands more may exceed."}, "notes": ["The phonons are frozen waves at 3 special wavevectors, in supercells of up to 24 atoms, with the crystal pulled and pushed by up to 0.8%.", "The modes and the stiffness are kept as at 0 K, so above 300 K a real crystal's coefficient usually rises further than these do.", "The full quasi-harmonic approximation, which lets the crystal soften as it swells and here, as a simplification, takes each frequency as a straight line in the strain, tends to overshoot in insulators.", "The listed modes are at the volume of 0 K, and their Grüneisen parameters are for pressure from all sides. A single mode's is less sure than a group's, above all at a low frequency.", "Left out are defects, melting and other changes of phase, and any anharmonicity beyond the modes' shift with strain.", "A mean coefficient is over the directions, and at one temperature unless a range is named. The bulk moduli are Reuss's bound. Those at 0 and 300 K are the static lattice's at those temperatures' volumes, so they have only the softening that comes from swelling. The modes are grouped by frequency, and their Grüneisen parameters are weighted by heat capacity. Those, the thermal pressures and any compliances are at the volume of 0 K with zero-point motion, and the mean coefficient is the thermal pressure over three times the modulus there.", "Wavevectors q are in the reciprocal axes of the conventional cell.", "The values leave out spin–orbit coupling."], "caution": "The crystal's structure or ground state is in some doubt; see the notes after the results.", "values": {"mean_linear_expansion_at_300_K_1e-6_per_K": 7.5, "expansion_by_axis_at_300_K_1e-6_per_K": {"a": 9.7, "b": 7.7, "c": 5.3}, "thermal_pressure_by_axis_at_300_K_MPa_per_K": {"a": 2.6, "b": 2.8, "c": 2.3}, "compliances_at_0_K_per_TPa": {"S11": 7.01, "S22": 4.28, "S33": 6.01, "S12": -1.09, "S13": -2.59, "S23": -0.55}, "mean_linear_expansion_by_temperature_1e-6_per_K": {"100 K": 4.8, "200 K": 7.0, "300 K": 7.5, "400 K": 7.7, "500 K": 7.8, "700 K": 7.9, "1000 K": 8.0, "1300 K": 8.0}, "mean_linear_expansion_from_300_to_1000_K_1e-6_per_K": 7.9, "fully_quasi_harmonic_expansion_at_300_K_1e-6_per_K": 7.8, "mean_gruneisen_parameter_at_300_K": 1.51, "mean_frequency_by_third_of_the_modes_cm-1": {"lowest": 107, "middle": 165, "highest": 219}, "gruneisen_parameter_by_third_of_the_modes": {"lowest": 0.9, "middle": 1.7, "highest": 1.9}, "part_of_mean_expansion_by_third_of_the_modes_1e-6_per_K": {"lowest": 1.6, "middle": 2.8, "highest": 3.1}, "thermal_pressure_at_300_K_MPa_per_K": 2.6, "zero_point_swelling_percent_of_volume": 0.31, "volume_at_300_K_Å3_per_atom": 23.31, "density_at_300_K_g_per_cm3": 8.46, "static_bulk_modulus_GPa": 114, "bulk_modulus_at_0_K_GPa": 113, "bulk_modulus_at_300_K_GPa": 111, "heat_capacity_at_constant_pressure_at_300_K_J_per_K_mol_atoms": 23.8, "specific_heat_at_300_K_J_per_g_K": 0.201, "calculated_wavevectors": [{"at": "q = (1/4, 1/4, 0)", "percent_of_zone": 25.0, "modes_as_cm-1_and_gruneisen_parameter": [[55, 0.7], [58, 0.7], [91, 0.4], [92, 1.4], [116, 1.3], [130, 1.2], [143, 1.5], [144, 1.6], [147, 1.4], [163, 2.1], [185, 1.65], [194, 1.71], [212, 1.85], [215, 2.13], [216, 1.62], [228, 1.86], [233, 1.88], [249, 1.74]]}, {"at": "q = (1/4, 1/4, 1/4)", "percent_of_zone": 50.0, "modes_as_cm-1_and_gruneisen_parameter": [[73, 0.5], [82, 0.9], [116, 1.1], [122, 1.0], [125, 1.0], [134, 1.4], [142, 1.4], [144, 1.4], [159, 1.7], [171, 2.09], [178, 1.63], [190, 1.87], [202, 1.82], [206, 1.74], [215, 2.13], [222, 2.07], [226, 2.09], [241, 1.79]]}, {"at": "q = (1/4, 1/4, 1/2)", "percent_of_zone": 25.0, "modes_as_cm-1_and_gruneisen_parameter": [[95, 0.5], [104, 0.7], [124, 0.9], [126, 1.1], [132, 0.8], [141, 1.0], [155, 1.6], [158, 1.6], [171, 1.84], [174, 1.84], [179, 1.87], [183, 1.5], [198, 1.88], [198, 2.0], [213, 2.2], [215, 2.11], [224, 2.11], [224, 2.08]]}]}, "measured": ["Measured on RuTe2 (pyrite, Pa-3): density 9.066 g/cm³.", "Measured on RuTe2 (Pa-3): heat capacity 72.42 J/(mol K) (powder, 298.15 K, adiabatic calorimetry).", "Measured: volume 22.66 Å³/atom (diffraction)."], "structure": {"cell": {"a": 5.334, "b": 6.441, "c": 4.039}, "sites": [["Ru", "2a", 0, 0, 0], ["Te", "4g", 0.2196, 0.3671, 0]], "relaxed_in": "r²SCAN", "starting_structure": "a measured one from the Crystallography Open Database"}, "ground_state": {"method": "r²SCAN", "program": "dft", "energy_above_hull_meV_per_atom": 0, "magnetic_order": "none"}, "notes_on_the_results": {"notes": ["As a check, a set that samples the zone more coarsely (one special wavevector, in a supercell of 24 atoms) gives a mean coefficient of 7.6 × 10⁻⁶/K and a mean Grüneisen parameter of 1.53, both at 300 K. Along an axis the two sets' coefficients differ by up to 0.3 × 10⁻⁶/K. Both sets were chosen by the learned potentials PET-OMAD and PET-MAD, which give 12.1 and 9.7 × 10⁻⁶/K for the mean coefficient at 300 K, on structures that the potentials relaxed and DFT didn't.", "In the coarser set of wavevectors, the Grüneisen parameters of the groups of modes differ by up to 0.09, and their mean frequencies by up to 3%.", "No mode at these wavevectors has a negative Grüneisen parameter.", "In DFT the crystal has no imaginary mode at the wavevectors that were calculated for these numbers, near the volume that zero-point motion gives it. It is stable throughout the zone in the learned potentials PET-OMAD, PET-MAD and PET-OMat, on structures that the potentials relaxed and DFT didn't.", "A separate calculation of its harmonic spectrum, by frozen waves, found no imaginary mode at its own wavevectors.", "The remaining notes are on the crystal's structure and ground state.", "Without spin–orbit coupling, a narrow gap in r²SCAN of a compound of Sb, Te, Hg or Tl can be too wide as well as too narrow."]}, "run_times": {"this_property": ["The learned potential PET-OMAD, relaxation, and quasi-harmonic phonons in supercells (6-atom unit cell): 2.2 min on 4 vCPUs (AMD EPYC).", "The learned potential PET-MAD, relaxation, and quasi-harmonic phonons in supercells (6-atom unit cell): 95 s on 4 vCPUs (Intel Xeon).", "The learned potential PET-OMat, relaxation, and quasi-harmonic phonons in supercells (6-atom unit cell): 2.6 min on 4 vCPUs (AMD EPYC).", "r²SCAN single point, 20 runs (6 atoms, 360 k-points): 10 to 19 s each on 4 vCPUs, summing to 5.3 min.", "r²SCAN single point, 150 runs (24 atoms): from 27 s (96 k-points) to 2.6 min (108 k-points) on 16 vCPUs, summing to 3.5 h.", "Together these used 58 vCPU-hours."]}}